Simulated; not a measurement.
{"formula": "Y3PdIn3Ge2", "space_group": "P-62m", "property": "orbital make-up of the electronic states", "method": {"name": "r²SCAN, with Löwdin's projections of the states", "program": "our DFT code", "known_error": "In our tests on 61 crystals, our DFT code and VASP agreed within 0.05 eV on a centre and 1 point on a share nine times in ten, but another choice of orbitals often changes a share by 10 to 60% of itself, and typically moves a centre by 0.1 eV, or by 0.3 for an early metal's d and 0.7 for a metal's p."}, "notes": ["Our DFT code projects the states on free atoms' orbitals, made orthogonal by Löwdin's method, and our own script averages over energy, so counts and shares are approximate.", "A shell's centre is the mean energy of the middle 80% of its filled states, over all its element's atoms, and its marks are the means around their 10% and 90% points. Its count includes its share of the bonds, so a formally empty shell has one too.", "Energies are from the Fermi level, and states are counted down to −12 eV, or −17 for Y 4d, In 5s, In 5p, Ge 4s and Ge 4p. A shell may have gaps between its marks, so its centre is a mean and needn't be a level. Weight in a distant band can pull a mark far out, and the centre too.", "Densities of states are of both spins, and are converged to about 5%, except beside narrow peaks and in dips. Those at the Fermi level are averaged over about 0.1 eV, so beside a steep edge they take in its tail.", "The rest of the states lies in shells that aren't named, such as most elements' outer s, or in no orbital, as between the atoms. Most metals' empty p shells aren't projected on, so their neighbours' counts and shares take in part of that weight.", "The d shell of Y is wide enough to take in part of the neighbours' states, so its weight in the filled states and at the Fermi level can be too high.", "These states are calculated without spin–orbit coupling, which would split In 5p."], "structure": {"cell": {"a": 7.316, "c": 4.319}, "sites": [["Y", "3f", 0.4106, 0, 0], ["Pd", "1a", 0, 0, 0], ["In", "3g", 0.7567, 0, 0.5], ["Ge", "2d", "1/3", "2/3", 0.5]], "relaxed_in": "r²SCAN", "starting_structure": "a calculated one from the Alexandria database"}, "values": {"filled_shells": {"Y 4d": {"electrons_per_atom": 2.1, "centre_eV": -2.57, "lower_mark_eV": -7.3, "upper_mark_eV": -0.3}, "Pd 4d": {"electrons_per_atom": 9.3, "centre_eV": -3.79, "lower_mark_eV": -4.8, "upper_mark_eV": -2.7}, "In 5s": {"electrons_per_atom": 1.0, "centre_eV": -6.41, "lower_mark_eV": -9.6, "upper_mark_eV": -1.9}, "In 5p": {"electrons_per_atom": 2.2, "centre_eV": -3.52, "lower_mark_eV": -8.4, "upper_mark_eV": -0.9}, "Ge 4s": {"electrons_per_atom": 1.3, "centre_eV": -9.06, "lower_mark_eV": -10.3, "upper_mark_eV": -4.6}, "Ge 4p": {"electrons_per_atom": 3.0, "centre_eV": -3.1, "lower_mark_eV": -6.1, "upper_mark_eV": -1.5}}, "states_at_the_fermi_level_per_eV_per_atom": 0.43, "mean_states_per_eV_per_atom_in_ranges_from_the_fermi_level": {"−1.5 to 0 eV": 0.33, "−0.3 to 0 eV": 0.44, "0 to 0.3 eV": 0.54, "0 to 1.5 eV": 0.59}, "shares_at_the_fermi_level_percent": {"Y 4d": 50, "In 5p": 19, "Ge 4p": 9, "Pd 4d": 8, "In 5s": 7, "Ge 4s": 3, "the rest": 5}, "states_at_the_fermi_level_per_eV_per_atom_of_its_element": {"Y 4d": 0.65, "Pd 4d": 0.31, "In 5s": 0.085, "In 5p": 0.25, "Ge 4s": 0.052, "Ge 4p": 0.18}}, "ground_state": {"method": "r²SCAN", "program": "our DFT code", "energy_above_hull_meV_per_atom": 6, "magnetic_order": "none"}, "notes_on_the_results": {"notes": ["Within 1.5 eV of the Fermi level the density of states, per eV and atom and averaged over about 0.1 eV, is highest (1.12) at +1.10 eV. It stays above half of that from +0.78 to +1.38 eV. Within 1.5 eV of the Fermi level it is lowest (0.17) at −0.75 eV."]}, "run_times": {"this_property": ["Our DFT code, r²SCAN single point with density of states (9 atoms, 288 k-points, 1,815-point k-mesh for the density of states): 20 s on 16 vCPUs (AMD EPYC)."]}}